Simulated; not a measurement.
{"formula": "SrCo5As3", "space_group": "Cmcm", "property": "magnetic ground state among collinear orders", "method": {"name": "r²SCAN", "program": "dft", "known_error": "On metals of V to Ni other than oxides and halides in our tests, it told rightly whether a magnet has a net moment or is an antiferromagnet in 82 of 96, made strong magnets' net moments 14% too large on average, and gave moments to 13 of 22 that have no magnetic order. Its competing phases and elements may have used any of our builds. Put on one zero, their energies agreed within 0.13 meV per atom in nine of ten, but about one magnetic run in fifty ended in another state."}, "notes": ["The moments are spins alone, and a site's is that within a sphere whose radius is about 0.4 of its atom's shortest bond.", "A label such as Co1 counts that element's sites, in the structure's order.", "r²SCAN puts the magnetic metals Cr, Fe and Co too low in energy beside many of their compounds, so one that has been made can seem unstable, most of all where that element is among its competing phases.", "Plain r²SCAN's moments in the antiferromagnetic metals that we tested were about right where the measured ones are large, but 1 to 2 μB too high where those are about 2 μB or less. Plain r²SCAN also gives moments, small or large, to many metals that have no magnetic order."], "caution": "Some of these results are doubtful; see the notes after them.", "values": {"magnetic_order": "antiferromagnetic", "kind_of_order_is_decided_in_this_method": true, "net_moment_μB_per_formula_unit": 0.0, "site_moments_μB": {"Co1": [1.68, -1.68], "Co2": [1.1, -1.1], "Co3": [1.41, -1.41]}, "list_of_orders": [{"order": "the ground state's order (spins opposed in none of the Co3–Co3 pairs at 2.39 Å, none of the Co1–Co2 pairs at 2.39 Å, half of the Co1–Co3 pairs at 2.64 Å, half of the Co2–Co2 pairs at 2.82 Å and all of the Co2–Co3 pairs at 4.02 Å)", "energy_meV_per_magnetic_atom": -12.0}, {"order": "parallel spins", "energy_meV_per_magnetic_atom": 0}, {"order": "spins opposed in none of the Co3–Co3 pairs at 2.39 Å, none of the Co1–Co2 pairs at 2.39 Å, half of the Co1–Co3 pairs at 2.64 Å, half of the Co2–Co2 pairs at 2.82 Å and none of the Co2–Co3 pairs at 4.02 Å", "energy_meV_per_magnetic_atom": 1.2}, {"order": "spins opposed in all of the Co3–Co3 pairs at 2.39 Å, none of the Co1–Co2 pairs at 2.39 Å, none of the Co1–Co3 pairs at 2.64 Å, none of the Co2–Co2 pairs at 2.82 Å and none of the Co2–Co3 pairs at 4.02 Å", "energy_meV_per_magnetic_atom": 48}]}, "structure": {"cell": {"a": 3.828, "b": 12.138, "c": 11.668}, "sites": [["Sr", "4c", 0, 0.1693, 0.25], ["Co", "4a", 0, 0, 0], ["Co", "8f", 0, 0.1884, 0.561], ["Co", "8f", 0, 0.4519, 0.1477], ["As", "4c", 0, 0.8848, 0.25], ["As", "8f", 0, 0.3762, 0.5428]], "relaxed_in": "r²SCAN", "starting_structure": "a calculated one from the Alexandria database"}, "ground_state": {"method": "r²SCAN", "program": "dft", "energy_above_hull_meV_per_atom": 62}, "notes_on_the_results": {"notes": ["By their coarse meshes of k-points, the list's energies can be several meV off.", "Spins are parallel out to 2.39 Å, and opposed in half of the Co1–Co3 pairs at 2.64 Å and in half of the Co2–Co3 pairs at 2.75 Å.", "This is the lowest state found from 83 collinear starts. The list's distances and energies, per Co, are from rougher runs with fewer k-points, on one structure close to the final one. With the two compared states relaxed and with the full k-points, this state lies 10.1 meV per Co below parallel spins. The list leaves out further states, from +26 up.", "In its magnetic order, a distortion strains the crystal by up to 1.3% and shifts atoms by up to 0.05 Å, which is averaged out in the structure that is given."]}}